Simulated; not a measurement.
{"formula": "YCd4O(BO3)3", "space_group": "Cm", "property": "electric field gradients and quadrupole couplings", "method": {"name": "r²SCAN", "program": "dft", "known_error": "In our tests on 74 crystals, 83 quadrupole couplings of various elements lay typically 10% from the measured ones, and within 25% four times in five, though small ones can be far off."}, "notes": ["The gradients are for atoms at rest. Vzz is the tensor's principal value of largest size. A coupling is the size of eQVzz/h, for the isotope's tabulated quadrupole moment Q (Stone, IAEA, INDC(NDS)-0833, 2021). A site's number counts its element's sites in the structure's order.", "The remaining notes are on the crystal's structure and ground state.", "The gap in r²SCAN is typically 20 to 30% too narrow, by our tests."], "caution": "Some of these results are doubtful; see the notes after them.", "structure": {"cell": {"a": 7.924, "b": 15.726, "c": 3.491, "beta": 99.99}, "sites": [["Y", "2a", 0.0006, 0, -0.0041], ["Cd", "4b", 0.1401, 0.3882, 0.3351], ["Cd", "4b", 0.2615, 0.184, 0.6337], ["B", "2a", 0.3693, 0, 0.7062], ["B", "4b", 0.4513, 0.3039, 0.0868], ["O", "2a", 0.195, 0, 0.5832], ["O", "2a", 0.8236, 0, 0.4231], ["O", "4b", 0.0879, 0.1417, 0.0681], ["O", "4b", 0.2901, 0.324, 0.8919], ["O", "4b", 0.4556, 0.0763, 0.7671], ["O", "4b", 0.476, 0.2323, 0.3129]], "relaxed_in": "r²SCAN", "starting_structure": "a measured one from the Crystallography Open Database"}, "values": {"sites": {"Y": {"Vzz_1e21_V_per_m2": -8.44, "asymmetry": 0.66}, "Cd1": {"Vzz_1e21_V_per_m2": 5.19, "asymmetry": 0.92}, "Cd2": {"Vzz_1e21_V_per_m2": -2.97, "asymmetry": 0.71}, "B1": {"Vzz_1e21_V_per_m2": 2.76, "asymmetry": 0.01, "Vzz_axis": "at 90° to its shortest bond (to O)", "isotope": "11B", "quadrupole_coupling_size_MHz": 2.71, "highest_NQR_line_MHz": 1.35}, "B2": {"Vzz_1e21_V_per_m2": 2.75, "asymmetry": 0.12, "Vzz_axis": "at 89° to its shortest bond (to O)", "isotope": "11B", "quadrupole_coupling_size_MHz": 2.7, "highest_NQR_line_MHz": 1.35}, "O1": {"Vzz_1e21_V_per_m2": -6.69, "asymmetry": 0.69, "isotope": "17O", "quadrupole_coupling_size_MHz": 4.14, "highest_NQR_line_MHz": 1.15}, "O2": {"Vzz_1e21_V_per_m2": -4.37, "asymmetry": 0.4, "isotope": "17O", "quadrupole_coupling_size_MHz": 2.7, "highest_NQR_line_MHz": 0.787}, "O3": {"Vzz_1e21_V_per_m2": -4.46, "asymmetry": 0.87, "isotope": "17O", "quadrupole_coupling_size_MHz": 2.76, "highest_NQR_line_MHz": 0.746}, "O4": {"Vzz_1e21_V_per_m2": -6.82, "asymmetry": 0.27, "isotope": "17O", "quadrupole_coupling_size_MHz": 4.22, "highest_NQR_line_MHz": 1.25}, "O5": {"Vzz_1e21_V_per_m2": -4.47, "asymmetry": 0.7, "isotope": "17O", "quadrupole_coupling_size_MHz": 2.77, "highest_NQR_line_MHz": 0.769}, "O6": {"Vzz_1e21_V_per_m2": -4.69, "asymmetry": 0.99, "isotope": "17O", "quadrupole_coupling_size_MHz": 2.9, "highest_NQR_line_MHz": 0.769}}}, "ground_state": {"method": "r²SCAN", "program": "dft", "energy_above_hull_meV_per_atom": 5, "magnetic_order": "none"}, "notes_on_the_results": {"notes": ["By Löwdin's projections, B1's p orbital along the axis of Vzz holds 0.56 electrons, and the two across it 0.65 each on average; B2's p orbital along the axis of Vzz holds 0.57 electrons, and the two across it 0.65 each on average. These counts move charge from anions to cations, so they compare only between sites with like neighbours, and to about 0.03 electron. In our tests an imbalance of under 0.2 electron followed the gradient poorly.", "Where the asymmetry is near 1, Vzz's sign and axis say little."]}, "run_times": {"this_property": ["r²SCAN single point with electric field gradients (18 atoms, 192 k-points): 13 s on 16 vCPUs (AMD EPYC).", "r²SCAN single point (18 atoms, 192 k-points): 21 s on 16 vCPUs (AMD EPYC).", "Together these used 9.1 vCPU-minutes."]}}